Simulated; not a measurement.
{"formula": "Cd2BeO3", "space_group": "Cmc2_1", "property": "point defect", "of": {"defect": "Be vacancy"}, "method": {"name": "HSE06 supercell at one k-point, with the atoms held where r²SCAN left them after a search in PBEsol, and corrected for its size", "program": "VASP 6.6.1, with our DFT code for the band gap and the permittivities, and pydefect 0.10.1 for the correction"}, "notes": ["Charges from +4 to −2 were calculated, in a supercell of 72 atoms whose images lie 9.9 Å apart. There, at one mean-value k-point, away from Γ, VASP relaxed 53 defect structures with PBEsol, and then, with r²SCAN, the best at each charge that the defect held. A relaxation stops, often at its first step in the second functional, once it is predicted to gain under 4 meV more in the first or 8 meV in the second, and that gain is counted. One that runs out of steps may have up to 50 meV left. The size correction (after Kumagai and Oba) uses a static permittivity of 9.6 to 14.1 by axis.", "At a charge of 0 or above, the vacancy's holes can bond the anions around it in many ways. So further starting structures brought those anions together, or moved one towards the empty site. The most promising new structures, if any, were also relaxed in r²SCAN, and count where it finds them clearly lower. A still lower one isn't ruled out.", "Only the nearest neighbours are listed, so longer bonds may be left out.", "The remaining notes are on the crystal's structure and ground state.", "The gap of an oxide of Zn, Cd, In or tetravalent Sn in r²SCAN is often half the real one."], "caution": "Some of these results are doubtful; see the notes after them.", "values": {"host_band_gap_eV": 2.15, "stable_charges": [2, 0, -2], "transition_levels": [{"charges": "+2/0", "above_valence_band_eV": 0.83, "below_conduction_band_eV": 1.32}, {"charges": "0/-2", "above_valence_band_eV": 1.67, "below_conduction_band_eV": 0.48}]}, "structure": {"cell": {"a": 10.066, "b": 5.78, "c": 4.972}, "sites": [["Cd", "8b", 0.1554, 0.186, 0], ["Be", "4a", 0, 0.3484, 0.4795], ["O", "4a", 0, 0.4127, 0.1562], ["O", "8b", 0.1367, 0.1936, 0.5453]], "relaxed_in": "r²SCAN", "starting_structure": "a calculated one from the Alexandria database"}, "ground_state": {"method": "r²SCAN", "program": "our DFT code", "energy_above_hull_meV_per_atom": 82, "magnetic_order": "none"}, "notes_on_the_results": {"notes": ["VASP then ran HSE06 on seven of the defect's structures and on the perfect cell, with the atoms held. Those are the states that were stable in r²SCAN or might become so, and the hybrid hasn't tested any other charge. The valence-band top is the perfect cell's highest level, moved by r²SCAN's step from its k-point to the true top, and the gap of 2.1 eV is HSE06's by our DFT code.", "As the Fermi level rises through the gap, the defect's charge goes from +2 to 0, then −2. (+2/0) lies 0.83 eV above the valence-band top and 1.32 eV below the conduction-band bottom. It takes more than one electron at once (negative U), and there the charge +1 lies 0.55 eV higher. (0/−2) lies 1.67 eV above the valence-band top and 0.48 eV below the conduction-band bottom. It takes more than one electron at once (negative U), and there the charge −1 lies 0.18 eV higher.", "Counting from the valence-band top, the study from r²SCAN's energies, in the same gap, has (+2/0) at 0.82 eV; (0/−2) at 1.58 eV.", "At a charge of −2, its 4 nearest O (at first 1.64 to 1.67 Å away) move by 0.1 to 0.4 Å outwards. At a charge of 0, one O atom nearby moves 1.1 Å, and then has 1 O at 1.48 Å. At a charge of +2, one O atom nearby moves 1.4 Å, into the empty site, and then has 2 O at 1.44 to 1.47 Å.", "At a charge of +2, HSE06 leaves a force of 1.0 eV/Å, net of any in the perfect cell, on an atom, so that state might gain up to some tenths of an eV by relaxing."], "on_the_method": {"known_error": "This sort of defect wasn't checked systematically, but donors' levels deeper than 0.1 eV were 0.3 eV from measured ones on average, and anion vacancies' 0.5 eV."}}, "run_times": {"this_property": ["Our DFT code, r²SCAN single point (12 atoms, 72 k-points): 12 s on 4 vCPUs (Intel Xeon Platinum 8259CL).", "Our DFT code, HSE06 single point with band energies (12 atoms, 150 k-points, bands at 3 k-points): 47 s on 16 vCPUs (AMD EPYC).", "Our DFT code, r²SCAN single point with band energies (12 atoms, 150 k-points, bands at 4 k-points): 7 s on 4 vCPUs (AMD EPYC 9R45).", "Our DFT code, r²SCAN DFPT Γ-point phonons, permittivity and Born charges with their ground state (12 atoms, 160 k-points, further k-points of its own for the field's response): 1.7 min on 16 vCPUs (AMD EPYC).", "pydefect, finite-size charge corrections, 66 runs: 2 to 3 s each on 4 vCPUs, summing to 2.6 min.", "Its runs, timed or not, include those on the perfect crystal, and the semilocal search for the defect's structures."]}}